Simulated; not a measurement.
{"formula": "Hf2Ag3In2", "space_group": "C2/m", "property": "orbital make-up of the electronic states", "method": {"name": "r²SCAN, with Löwdin's projections of the states", "program": "our DFT code", "known_error": "In our tests on 61 crystals, our DFT code and VASP agreed within 0.05 eV on a centre and 1 point on a share nine times in ten, but another choice of orbitals often changes a share by 10 to 60% of itself, and typically moves a centre by 0.1 eV, or by 0.3 for an early metal's d and 0.7 for a metal's p."}, "notes": ["Our DFT code projects the states on free atoms' orbitals, made orthogonal by Löwdin's method, and our own script averages over energy, so counts and shares are approximate.", "A shell's centre is the mean energy of the middle 80% of its filled states, over all its element's atoms, and its marks are the means around their 10% and 90% points. Its count includes its share of the bonds, so a formally empty shell has one too.", "Energies are from the Fermi level, and states are counted down to −12 eV, or −17 for Hf 5d, In 5s and In 5p. A shell may have gaps between its marks, so its centre is a mean and needn't be a level. Weight in a distant band can pull a mark far out, and the centre too.", "Densities of states are of both spins, and are converged to about 5%, except beside narrow peaks and in dips. Those at the Fermi level are averaged over about 0.1 eV, so beside a steep edge they take in its tail.", "The rest of the states lies in shells that aren't named, such as most elements' outer s, or in no orbital, as between the atoms. Most metals' empty p shells aren't projected on, so their neighbours' counts and shares take in part of that weight.", "These states are calculated without spin–orbit coupling, which would split Hf 5d and In 5p."], "values": {"filled_shells": {"Hf 5d": {"electrons_per_atom": 3.1, "centre_eV": -1.74, "lower_mark_eV": -5.2, "upper_mark_eV": -0.3}, "Ag 4d": {"electrons_per_atom": 9.8, "centre_eV": -5.12, "lower_mark_eV": -6.1, "upper_mark_eV": -4.0}, "In 5s": {"electrons_per_atom": 1.2, "centre_eV": -6.25, "lower_mark_eV": -8.4, "upper_mark_eV": -1.9}, "In 5p": {"electrons_per_atom": 2.5, "centre_eV": -3.14, "lower_mark_eV": -6.6, "upper_mark_eV": -0.6}}, "states_at_the_fermi_level_per_eV_per_atom": 0.54, "mean_states_per_eV_per_atom_in_ranges_from_the_fermi_level": {"−1.5 to 0 eV": 0.58, "−0.3 to 0 eV": 0.53, "0 to 0.3 eV": 0.49, "0 to 1.5 eV": 0.44}, "shares_at_the_fermi_level_percent": {"Hf 5d": 59, "In 5p": 20, "Ag 4d": 5, "In 5s": 3, "the rest": 14}, "states_at_the_fermi_level_per_eV_per_atom_of_its_element": {"Hf 5d": 1.12, "Ag 4d": 0.062, "In 5s": 0.056, "In 5p": 0.37}}, "structure": {"cell": {"a": 10.806, "b": 3.262, "c": 7.886, "beta": 96.78}, "sites": [["Hf", "4i", 0.1371, 0, 0.4261], ["Ag", "2a", 0, 0, 0], ["Ag", "4i", 0.2983, 0, 0.8673], ["In", "4i", 0.4074, 0, 0.2602]], "relaxed_in": "r²SCAN", "starting_structure": "a calculated one from the Alexandria database"}, "ground_state": {"method": "r²SCAN", "program": "our DFT code", "energy_above_hull_meV_per_atom": 71, "magnetic_order": "none"}, "notes_on_the_results": {"notes": ["Within 1.5 eV of the Fermi level the density of states, per eV and atom and averaged over about 0.1 eV, is highest (0.69) at −1.00 eV. It stays above half of that from −2.63 to +0.33 eV, which reaches beyond those 1.5 eV. Within 1.5 eV of the Fermi level it is lowest (0.33) at +0.80 eV."]}, "run_times": {"this_property": ["Our DFT code, r²SCAN single point with density of states (7 atoms, 605 k-points, 3,969-point k-mesh for the density of states): 52 s on 16 vCPUs (AMD EPYC)."]}}